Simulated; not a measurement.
{"formula": "Sb2Se3", "space_group": "C2/m", "property": "point defect", "of": {"defect": "Gd on Sb's site", "site": ["Sb", "4i", 0.3044, 0, 0.8632]}, "method": {"name": "HSE06 supercell at one k-point, with the atoms held where r²SCAN+rVV10 left them after a search in PBEsol, and corrected for its size, with the 4f electrons of Gd held in the core, as many as Gd³⁺ has", "program": "VASP 6.6.1, with our DFT code for the band gap and the permittivities, and pydefect 0.10.1 for the correction", "known_error": "This sort of defect wasn't checked systematically, but donors' levels deeper than 0.1 eV were 0.3 eV from measured ones on average, and anion vacancies' 0.5 eV; any level at which the 4f shell of Gd gains or loses an electron is missing, and so is any charge that needs one."}, "notes": ["Charges from +2 to −2 were calculated, in a supercell of 50 atoms whose images lie 9.9 Å apart. There, at one mean-value k-point, away from Γ, VASP relaxed 17 defect structures with PBEsol, and then, with r²SCAN+rVV10, the best at each charge that the defect held. A relaxation stops, often at its first step in the second functional, once it is predicted to gain under 4 meV more in the first or 8 meV in the second, and that gain is counted. One that runs out of steps may have up to 50 meV left. The size correction (after Kumagai and Oba) uses a static permittivity of 19 to 121 by axis. Of two sites it is on the one that is lowest at a charge of 0, by 0.37 eV in PBEsol. Its other charges were started only there, and on another site its levels may differ.", "The 4f electrons of Gd are held in the core, so any band edge, level or trapping that they would bring is left out.", "An electron that might trap itself beside it wasn't sought. Only the nearest neighbours are listed, so longer bonds may be left out.", "The remaining notes are on the crystal's structure and ground state.", "Without spin–orbit coupling, a narrow gap in r²SCAN+rVV10 of a compound of Sb, Te, Hg or Tl can be too wide as well as too narrow."], "caution": "The crystal's structure or ground state is in some doubt; see the notes after the results.", "structure": {"cell": {"a": 14.096, "b": 4, "c": 9.913, "beta": 96.68}, "sites": [["Sb", "4i", 0.1142, 0, 0.4524], ["Sb", "4i", 0.3044, 0, 0.8632], ["Se", "4i", 0.1245, 0, 0.9616], ["Se", "4i", 0.2761, 0, 0.3452], ["Se", "4i", 0.4689, 0, 0.7088]], "relaxed_in": "r²SCAN+rVV10", "starting_structure": "a guess, made by putting other elements into another crystal's structure, and relaxing or resizing it with learned potentials"}, "values": {"host_band_gap_eV": 0.83, "stable_charges": [0], "transition_levels": []}, "ground_state": {"method": "r²SCAN+rVV10", "program": "our DFT code", "energy_above_hull_meV_per_atom": 16, "magnetic_order": "none"}, "notes_on_the_results": {"notes": ["VASP then ran HSE06 on one of the defect's structures and on the perfect cell, with the atoms held. Those are the states that were stable in r²SCAN or might become so, and the hybrid hasn't tested any other charge. The valence-band top is the perfect cell's highest level, moved by r²SCAN's step from its k-point to the true top, and the gap of 0.8 eV is HSE06's by our DFT code. These values leave out spin–orbit coupling, which narrows the ground state's gap by 0.07 eV.", "The defect is neutral at every Fermi level, with no level found in the gap. No positive state was found to be stable in the gap. No negative state was found to be stable in the gap.", "Counting from the valence-band top, the study from r²SCAN+rVV10's energies, in the same gap, has no level in the gap.", "At a charge of 0, it has 6 Se at 2.85 to 2.92 Å, where Sb had 6 Se at 2.76 to 3.00 Å.", "The remaining notes are on the crystal's structure and ground state.", "The crystal lies 16 meV per atom above another structure of this formula, a measured one (COD 1537807) in space group Pnma, whose strongest bonds, judged by their lengths, form chains."]}, "run_times": {"this_property": ["Our DFT code, r²SCAN single point, 2 runs (10 atoms): 9 s (40 k-points) and 14 s (144 k-points) on 4 vCPUs (AMD EPYC).", "Our DFT code, r²SCAN single point with band energies (10 atoms, 96 k-points, bands at 141 k-points): 16 s on 16 vCPUs (AMD EPYC).", "Our DFT code, r²SCAN single point with band energies, 4 runs (10 atoms): from 12 s (96 k-points, bands at 10 k-points) to 18 s (96 k-points, bands at 39 k-points) on 4 vCPUs (AMD EPYC), summing to 61 s.", "Our DFT code, HSE06 single point with band energies (10 atoms, 60 k-points, bands at 7 k-points): 3.3 min on 16 vCPUs (AMD EPYC).", "Our DFT code, r²SCAN DFPT Γ-point phonons, permittivity and Born charges with their ground state (10 atoms, 144 k-points, further k-points of its own for the field's response): 2.8 min on 16 vCPUs (AMD EPYC).", "pydefect, finite-size charge corrections, 14 runs: 2 to 4 s each on 4 vCPUs (Intel Xeon), summing to 42 s.", "Its runs, timed or not, include those on the perfect crystal, and the semilocal search for the defect's structures."]}}